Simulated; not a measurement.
{"step": "CHCHCCHCH* → CHCHC* + C2H2*", "face": "NiSi₂(111)", "about": "Part of a network of reactions for the thermal atomic layer deposition of NiSi2 on itself. The slab was cut from the crystal at rev-vdW-DF2's lattice (a = 5.437 Å), and is 10.9 Å thick, with its lowest 50% of atoms held and Si outermost. In rev-vdW-DF2 it had the lowest surface energy of 18 endings of 9 low-index faces that aren't polar, each in its smallest cell, at chemical potentials midway between those of the film's equilibria with its two neighbouring solids. In rev-vdW-DF2's tests of this slab with Cl, CO and an adatom, a finer k-mesh than the energies' moved an energy of adsorption by up to 0.02 eV (2.5%), a wider cell (where the site was the same) by 0.009 eV (1.1%), and more held layers by 0.01 eV (1.2%), where the percentages are of those energies' mean size.", "method": "Plane-wave PAW DFT in our DFT code. rev-vdW-DF2 made the structures and vibrations, from starts that learned potentials proposed, and r²SCAN+rVV10, optB88-vdW and RPBE are single points on those structures. optB88-vdW is close kin to rev-vdW-DF2, so their agreement shows little, and RPBE has no dispersion, so it binds large fragments too weakly. A star marks what is adsorbed. Each fragment is alone in its cell on a clean face, where a film that grows is crowded and rough. Energies are electronic, with no zero-point energy unless they say so. The slab is Ni36Si72, with its lowest 54 atoms held, in a cell of 1.15 nm² by 27.5 Å, with a dipole correction. Its k-mesh is 2×2 shifted for structures and 3×3 shifted for energies, which are extrapolated from a Gaussian smearing of 0.2 eV. Each energy had a search for lower electronic states. rev-vdW-DF2's also tested for a magnet, and the other methods have spin only where it found one. Wavenumbers are with the slab held still, so by the reduced mass the stretch of a bond to one of its atoms is too low, by up to about half where that atom is much the lighter. Reactants and products are each at their lowest found, and apart, from runs that aren't among those timed here. Atoms count as bonded within 1.22 times the sum of their covalent radii plus 0.1 Å, and hollows of different stacking aren't told apart.", "search": "The learned potential PET-MAD began 18 scans and 40 guesses with the bonds half made, and refined the lowest, which it also tried at 24 other places. Another learned potential climbed from 32 copies of the lowest tops. DFT tried 2 of the lowest paths, and a lower one may exist. Moves between sites and conformers are taken to be faster than the step. One calculator jumped between all these structures, which is the likely cause of any warning on its trajectory's energy.", "known_errors": ["Against 15 barriers of small molecules on Ru, Rh, Ir and NiAl, derived from measurements (three are those of functionals that match molecular beams, one of them RPBE), the mean absolute error was 0.41 eV (46% of the mean size) in rev-vdW-DF2, 0.50 (55%) in r²SCAN+rVV10, 0.35 (39%) in optB88-vdW and 0.16 (18%) in RPBE. On average rev-vdW-DF2 put the 7 from the gas 0.56 eV (77%) too low, the 5 splittings on the surface 0.29 eV (31%) too low and the 3 recombinations 0.28 eV (22%) too high. In rev-vdW-DF2, 29 differences between them of over 0.2 eV (0.87 on average) were 58% off, and 86% had the right sign. So rev-vdW-DF2 missed our pass mark (0.2 eV and 25%, with differences under 50% off and 85% right in sign). RPBE met it. Trends between faces are barely tested. No measured case had a halogen, a precursor or a large ligand, or was on Mo or a silicide.", "A random 162 steps were searched again on PET-MAD alone, about three times as hard and from another seed. In rev-vdW-DF2 its top was over 0.1 eV lower (about 14% of a typical barrier) in 24, and that much higher in 11. Only 10 of the lower ones were converged saddles that lead to the products, and those were at most 0.5 eV lower.", "As a test of the program alone, VASP made r²SCAN+rVV10 single points on the same structures for 1099 steps of smaller fragments without spin. Its barriers differed from our DFT code's by a mean 0.004 eV (0.6% of their mean size), and by at most 0.03."], "outcome": "The top is a saddle that was converged on DFT's forces, with a negative curvature along its mode. DFT relaxations from its two sides gave the structures before and after it. Those could stop at 0.05 eV/Å, so either may be a shelf and no true minimum.", "top_above_the_reactants_eV": {"rev-vdW-DF2": 1.8, "r²SCAN+rVV10": 2.0, "optB88-vdW": 1.75, "RPBE": 1.78, "range": "0.25 eV, 14% of their mean size (0.25 eV without RPBE)"}, "reaction_energy_eV": {"rev-vdW-DF2": 0.92, "r²SCAN+rVV10": 1.05, "optB88-vdW": 0.89, "RPBE": 0.93, "range": "0.16 eV, 17% of their mean size (0.16 eV without RPBE)", "signs": "agree"}, "rates": {"about": "By transition-state theory, at kT/h over the highest in free energy of the top and the two sides, with no tunnelling, diffusion or count of equivalent paths. Where two fragments meet, a constant is per site, and is to be multiplied by both coverages. The adsorbate's atoms vibrate harmonically on a rigid slab, with imaginary modes and those under 50 cm⁻¹ raised to that, which understates the entropy of what is loosely bound.", "°C": [200, 300, 400], "forward": {"rev-vdW-DF2_zero_point_change_to_the_top_eV": -0.09, "rev-vdW-DF2_prefactor_over_the_top_at_300_°C_per_s": "7.8e+12", "log10_rate_constant_per_s": {"rev-vdW-DF2": [-5.3, -2.1, 0.2], "r²SCAN+rVV10": [-7.5, -3.9, -1.3], "optB88-vdW": [-4.9, -1.7, 0.5], "RPBE": [-5.1, -1.9, 0.3], "range": [2.6, 2.2, 1.8], "range_without_RPBE": [2.6, 2.2, 1.8]}}, "backward": {"rev-vdW-DF2_zero_point_change_to_the_top_eV": -0.05, "rev-vdW-DF2_prefactor_over_the_top_at_300_°C_per_s": "1.3e+13", "log10_rate_constant_per_s": {"rev-vdW-DF2": [4.3, 5.9, 7.0], "r²SCAN+rVV10": [3.4, 5.2, 6.4], "optB88-vdW": [4.4, 6.0, 7.1], "RPBE": [4.5, 6.1, 7.2], "range": [1.1, 0.9, 0.8], "range_without_RPBE": [1.0, 0.8, 0.7]}}}, "in_rev-vdW-DF2": {"apart": {"CHCHCCHCH*": "C to 1 Si (×2); C to 1 Ni and 1 Si", "C2H2*": "C to 1 Ni and 1 Si (×2)", "CHCHC*": "C to 1 Ni and 2 Si; C to 1 Si"}, "along_the_path": {"before": {"eV_against_the_top_on_the_structures_mesh": -1.5, "parting_C3–C5_Å": 1.47, "bonded": "C to 1 Si (×2); C to 1 Ni and 1 Si"}, "top": {"eV_against_the_top_on_the_structures_mesh": 0.0, "parting_C3–C5_Å": 2.21, "bonded": "C to 1 Si (×3); C to 1 Ni and 1 Si"}, "after": {"eV_against_the_top_on_the_structures_mesh": -0.24, "parting_C3–C5_Å": 3.03, "bonded": "C to 1 Si (×3); C to 1 Ni and 1 Si"}}, "at_the_top": {"bonds_to_the_slab_Å": {"C1–Si(s)": [1.88], "C3–Si(s)": [1.94], "C5–Si(s)": [1.84], "C5–Ni(s)": [2.0], "C8–Si(s)": [1.86]}, "own_bonds_Å": {"C1–H2": 1.1, "C1–C3": 1.4, "C3–H4": 1.1, "C5–C6": 1.43, "C6–H7": 1.1, "C6–C8": 1.37, "C8–H9": 1.09}, "bader_charge_e": -2.87, "bader_charges_e": {"C1": -0.73, "H2": 0.03, "C3": -0.62, "H4": 0.04, "C5": -0.94, "C6": 0.0, "H7": 0.03, "C8": -0.73, "H9": 0.04}, "work_function_eV": {"clean": 4.74, "with_it": 4.36}, "d_band_centre_of_the_bonded_atoms_when_clean_eV": -2.67, "largest_move_of_a_slab_atom_Å": 0.23, "wavenumbers_cm-1": "322i 123 167 274 322 342 380 454 458 530 603 628 689 725 893 910 1048 1058 1159 1214 1240 1289 1420 2979 2993 3020 3057", "structure_Å": "C1 0.00 0.00 1.69; H2 0.53 -0.06 2.65; C3 -1.38 -0.23 1.69; H4 -1.87 -0.32 2.66; C5 -1.99 -2.26 1.07; C6 -2.85 -2.77 2.08; H7 -2.44 -2.91 3.09; C8 -4.14 -3.15 1.81; H9 -4.78 -3.59 2.58; Si(s) 1.01 0.20 0.12; Si(s) -2.46 0.17 0.13; Ni(s) -2.67 -1.99 -0.79; Si(s) -0.67 -3.08 0.09; Si(s) -4.60 -3.08 0.01"}}, "run_times": ["a search for a fragment's poses with the learned potential PET-MAD (117 atoms): 1,063 s on 16 vCPUs (AMD EPYC).", "a search for a step's saddles with the learned potential PET-MAD (117 atoms): 2,634 s on 16 vCPUs (AMD EPYC).", "rev-vdW-DF2 search for a saddle and its ends in our DFT code, with the learned potential PET-MAD choosing the steps (117 atoms): 826 s on 16 vCPUs (AMD EPYC).", "rev-vdW-DF2 relaxation of a slab in our DFT code (108 atoms): 33 s on 16 vCPUs (AMD EPYC).", "rev-vdW-DF2 single point on a slab in our DFT code, with a search for lower electronic states, 3 runs (108 to 117 atoms): 26 to 305 s each on 16 vCPUs (AMD EPYC).", "r²SCAN+rVV10 single point on a slab in our DFT code, with a search for lower electronic states, 2 runs (108 to 117 atoms): 128 to 224 s each on 16 vCPUs (AMD EPYC).", "optB88-vdW single point on a slab in our DFT code, with a search for lower electronic states, 2 runs (108 to 117 atoms): 47 to 48 s each on 16 vCPUs (AMD EPYC).", "RPBE single point on a slab in our DFT code, with a search for lower electronic states, 2 runs (108 to 117 atoms): 45 to 50 s each on 16 vCPUs (AMD EPYC).", "searches for saddles and their ends with a learned potential, and not DFT (117 atoms): 28 s on one shared H100.", "rev-vdW-DF2 force constants of an adsorbate by finite differences in our DFT code, 2 runs (117 atoms): 372 to 880 s each on 16 vCPUs (AMD EPYC)."]}